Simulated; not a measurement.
{"formula": "C9H21ClF3N3Si", "space_group": "R3c", "property": "relaxed structure and formation energy", "method": {"name": "r²SCAN+rVV10", "program": "dft", "known_error": "On molecular and organic crystals with hydrogen in our tests, none with a Hubbard U, it put 14 formation energies 0.1 eV per atom below their measured enthalpies, and made volumes 5% too small, on average. Its competing phases and elements may have used any of our builds. Put on one zero, their energies agreed within 0.13 meV per atom in nine of ten, but about one magnetic run in fifty ended in another state."}, "notes": ["The hull is built from a list of measured and predicted phases of these elements, in the same method. Most of those were relaxed by a learned potential and then loosely by DFT, which in a few left the potential's cell as it was.", "The formation energy leaves out zero-point energy, which matters with so much hydrogen.", "The cohesive energy is relative to free atoms, and not to free molecules.", "An organic compound can lie far above the hull and still keep, since its bonds change only over high barriers.", "The groups are judged by their atoms' distances, and leave out bonds to metals.", "A label such as H1 counts that element's sites, in the structure's order.", "Our list of phases has no other structure of this formula, so none was compared.", "In a crystal of molecules, the gap in r²SCAN+rVV10 was typically 35 to 45% narrower than by G₀W₀ in our tests."], "values": {"formation_energy_eV_per_atom": -0.535, "energy_above_hull_meV_per_atom": 133, "cohesive_energy_eV_per_atom": 4.26, "band_gap_eV": 5.73, "gap_is_direct": true, "least_direct_gap_eV": 5.73, "density_g_per_cm3": 1.56, "volume_Å3_per_atom": 8.18, "magnetic_order": "none", "covalent_groups_of_non_metals_per_formula_unit": {"C9H21F3N3Si": 1}, "dimensions_of_bonding": 0, "is_polar": true, "nearest_neighbours_Å": {"H–C": 1.09, "N–C": 1.49, "Si–F": 1.65, "H–Cl": 2.63}, "neighbours": {"N": "3 C (2 at 1.49 and 1 at 1.50 Å) and 1 Si at 1.99 Å", "H1, H2, H3, H4, H5, H6 and H7": "1 C at 1.09 Å", "Si": "3 F at 1.65 Å and 3 N at 1.99 Å [SiF₃N₃ octahedron, angles 86 to 94°]", "C1 and C3": "2 H at 1.09 Å (108 to 109° apart), 1 N at 1.49 to 1.50 Å and 1 C at 1.51 Å (N–C–C 109°)", "C2": "3 H at 1.09 Å and 1 N at 1.49 Å", "Cl": "9 H (3 at 2.63, 3 at 2.65 and 3 at 2.66 Å)", "F": "1 Si at 1.65 Å"}, "lowest_mixture_of_other_formulas": [{"formula": "CH4", "space_group": "I-43m", "share_of_atoms": 0.395, "formation_energy_eV_per_atom": -0.258, "structure_is_from": "the Materials Project"}, {"formula": "Si(NH3)2F4", "space_group": "P2_1/c", "share_of_atoms": 0.235, "formation_energy_eV_per_atom": -1.666, "structure_is_from": "the Materials Project"}, {"formula": "NH4Cl", "space_group": "P-43m", "share_of_atoms": 0.158, "formation_energy_eV_per_atom": -0.706, "structure_is_from": "the Materials Project"}, {"formula": "C", "share_of_atoms": 0.158}, {"formula": "Si(NH3)2F4·2NH3", "space_group": "Cmce", "share_of_atoms": 0.035, "formation_energy_eV_per_atom": -1.173, "structure_is_from": "the Materials Project"}, {"formula": "Si2N3H", "space_group": "Cmc2_1", "share_of_atoms": 0.02, "formation_energy_eV_per_atom": -1.14, "structure_is_from": "Alexandria"}], "energy_above_that_mixture_meV_per_atom": 133}, "structure": {"cell": {"a": 8.667, "c": 28.663}, "sites": [["N", "18b", 0.0736, 0.2056, 0], ["H", "18b", 0.0133, 0.3854, 0.8261], ["H", "18b", 0.0223, 0.4136, 0.3771], ["H", "18b", -0.0024, 0.3817, 0.2151], ["H", "18b", 0.044, 0.3584, 0.2979], ["H", "18b", 0.148, 0.0206, 0.0695], ["H", "18b", 0.1895, 0.3935, 0.9454], ["H", "18b", 0.1659, 0.4804, 0.9998], ["Si", "6a", 0, 0, 0.457], ["C", "18b", 0.094, 0.4203, 0.1868], ["C", "18b", 0.1031, 0.3693, 0.9753], ["C", "18b", 0.1734, 0.4418, 0.7039], ["Cl", "6a", 0, 0, 0.1519], ["F", "18b", 0.1818, 0.0573, 0.4266]], "relaxed_in": "r²SCAN+rVV10", "before_relaxation": {"source": "a measured one from the Crystallography Open Database", "space_group": "R3c", "cell": {"a": 8.779, "c": 29.255}, "sites": [["N", "18b", 0.0748, 0.2047, 0], ["H", "18b", 0.0052, 0.3844, 0.8298], ["H", "18b", 0.0052, 0.4076, 0.3762], ["H", "18b", 0.0139, 0.3874, 0.2124], ["H", "18b", 0.0378, 0.341, 0.3051], ["H", "18b", 0.1521, 0.0253, 0.0649], ["H", "18b", 0.1573, 0.3733, 0.9458], ["H", "18b", 0.1843, 0.4706, 0.9939], ["Si", "6a", 0, 0, 0.4572], ["C", "18b", 0.0975, 0.4219, 0.1865], ["C", "18b", 0.1048, 0.367, 0.9757], ["C", "18b", 0.1729, 0.4445, 0.703], ["Cl", "6a", 0, 0, 0.1496], ["F", "18b", 0.1792, 0.0589, 0.4281]]}}, "measured": ["Measured at 120 K: a = 8.779 Å and c = 29.255 Å (Cheng et al., Chemical Communications, 2009; COD 7111533). The relaxed volume is 4.5% smaller. In the measured cell, the relaxed fractional coordinates put every atom but H within 0.07 Å of its measured place, and every H within 0.28 Å. A measured place of H is often rough, above all where it was found with X-rays, which hardly see H and put it too near the atom that it is bonded to."], "notes_on_the_results": {"notes": ["DFT reaches this structure both by itself and after a learned potential has taken the relaxation's first steps. No distortion of lower symmetry was looked for, except any that an order of spins or orbitals brings, so the crystal may be unstable against one.", "The strongest bonds, judged by their lengths, form separate H₂₁SiC₉N₃F₃ groups and single Cl atoms, and the shortest contact between those is H–F at 2.15 Å. That joins two of one kind of part, and not parts of different kinds. Between atoms other than H it is C–F at 3.08 Å.", "The formation energy is relative to N₂ molecules, H₂ molecules, diamond Si, graphite, Cl₂ molecules and F₂ molecules.", "No moments survive from a start with parallel spins.", "The band gap is direct, at Γ."]}, "run_times": {"relaxation_and_ground_state": ["The learned potential PET-MAD, first guess at the structure, which DFT may not use (76 atoms): 38 s on 4 vCPUs (AMD EPYC).", "r²SCAN+rVV10 single point, 2 runs (76 atoms, 16 k-points, spin-polarised): 12 to 17 s each on 16 vCPUs (Intel Xeon).", "r²SCAN+rVV10 relaxation, 4 runs (76 atoms): from 15 s (16 k-points, 6 steps) to 30 s (108 k-points, 2 steps) on 16 vCPUs (Intel Xeon), summing to 1.7 min.", "r²SCAN+rVV10 single point with band energies, 2 runs (76 atoms, 16 k-points): 13 s (bands at 3 k-points) and 20 s (bands at 26 k-points) on 16 vCPUs (Intel Xeon).", "Together these used 46 vCPU-minutes."]}}